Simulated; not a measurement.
{"formula": "K2BaPbBi2", "space_group": "Pmc2_1", "property": "band gap under pressure", "method": {"name": "r²SCAN+rVV10, from cells of slightly less and more volume with the shape and atoms relaxed, at 0 K", "program": "dft", "known_error": "In our tests of r²SCAN on nine mostly stiff crystals without moments, the gap's dE/d ln V was on average 1.0 eV from the measured one and its dE/dP 7 meV per GPa, though a soft crystal's error per GPa can be many times that."}, "notes": ["The remaining notes are on the crystal's structure and ground state.", "Without spin–orbit coupling, the gap in r²SCAN+rVV10 of a compound of Pb, Bi or Po can be far wider than the real one, as it is in PbTe and Bi₂Te₃.", "With spin–orbit coupling a gap in r²SCAN+rVV10 is usually too narrow, so it needn't be nearer the real one than the gap without."], "caution": "Some of these results are doubtful; see the notes after them.", "structure": {"cell": {"a": 5, "b": 10.104, "c": 9.482}, "sites": [["K", "2a", 0, 0.1883, 0], ["K", "2b", 0.5, 0.0806, 0.3253], ["Ba", "2a", 0, 0.4333, 0.4106], ["Pb", "2b", 0.5, 0.2981, 0.7426], ["Bi", "2a", 0, 0.144, 0.6085], ["Bi", "2b", 0.5, 0.4144, 0.1271]], "relaxed_in": "r²SCAN+rVV10", "starting_structure": "a calculated one from the Alexandria database"}, "values": {"gap_slope_with_pressure_meV_per_GPa": -6.8, "gap_slope_with_log_volume_eV": 0.15, "least_direct_gap_slope_with_log_volume_eV": -0.55, "hydrostatic_bulk_modulus_GPa": 21.6}, "ground_state": {"method": "r²SCAN+rVV10", "program": "dft", "energy_above_hull_meV_per_atom": 12, "band_gap_eV": 0.23, "band_gap_with_spin_orbit_eV": 0.0, "magnetic_order": "none"}, "notes_on_the_results": {"notes": ["With 1% less and more volume (steps of 0.01 in ln V), and the shape and atoms relaxed, the pressure changes by +0.22 and −0.21 GPa, which is a bulk modulus of 21.6 GPa. Each 1% of volume changes a by 0.38%, b by 0.37% and c by 0.25%.", "The r²SCAN+rVV10 gap changes by −1 meV when squeezed and by +2 meV when stretched, so dE/d ln V is 0.15 eV and dE/dP is −6.8 meV per GPa.", "The least direct gap changes by +6 meV when squeezed and by −5 meV when stretched, so its dE/d ln V is −0.55 eV and its dE/dP is 25.5 meV per GPa.", "A slope of under 1 eV in the volume is within the method's error, so even its sign is unsure.", "Spin–orbit coupling closes the gap in r²SCAN+rVV10, so these values, which leave it out, may be far off.", "The remaining notes are on the crystal's structure and ground state.", "Spin–orbit coupling takes the ground state's density of states at the Fermi level from 0.00 to 0.06 per eV per atom."]}, "run_times": {"this_property": ["r²SCAN+rVV10 relaxation in a fixed cell, 8 runs (12 atoms, 90 k-points): from 9 s (1 step) to 38 s (5 steps) on 16 vCPUs, summing to 3.2 min.", "r²SCAN+rVV10 single point with band energies, 3 runs (12 atoms, bands at 94 k-points): from 21 s to 35 s (both of those: 54 k-points) on 16 vCPUs (Intel Xeon), summing to 89 s.", "Together these used 75 vCPU-minutes."]}}